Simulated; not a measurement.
{"material": "amorphous Hf₅₃Sc₄₇ oxide", "family": "amorphous high-κ oxides", "design": {"base": "Hf", "second": "Sc", "second_percent": 47, "third": null, "third_percent": 0, "fourth": null, "fourth_percent": 0, "nitrogen": 0}, "nominal_atomic_percent": {"Hf": 19.17, "O": 63.83, "Sc": 17.0}, "method": "One cell of this glass, which learned potentials quenched from the melt and DFT then relaxed. One cell's values scatter about the glass's. Springs kept the hot anions from pairing. So fast a quench leaves more disorder than a real glass has, and the composition may really crystallise or unmix. VASP then calculated the cells in r²SCAN+rVV10 at one k-point, without spin. A cell counts as relaxed if no force is over 0.15 eV/Å. A learned potential proposes how the ions follow a strain or a field, and directions in which it slides are pinned. That can leave one cell's modulus a fifth too high. The moduli are Voigt's averages, an upper bound. Neighbours are counted within 1.32 times the cation's usual distance to its three nearest anions, and their means are over the cations. The mean bond length averages each kind of bond's median. The formation energy is from the elements' crystals and molecules, whose runs had their own cutoff and k-meshes, with no correction. The electrons' responses are plain r²SCAN's. The spectrum is of independent electrons on a finer mesh, with the empty bands raised by HSE06's shift. Tauc's line is fitted where α is 30,000 to 200,000 per cm, and no gap is given where it ends well below the cells' lowest transitions. The index is at 633 nm, from ε∞ in a finite field, with that spectrum's dispersion.", "check_against_measurements": {"summary": "Against measurements on dense films and bulk glasses of oxides and oxynitrides, this method's mean error, and its root-mean-square error in a change, were: density 1% low and 5% (45 cases); Young's modulus 18% low and 21% (29 cases); index 1% high and 3% (34 cases); dielectric constant κ 3% low and 37% (76 cases); Tauc gap 13% low and 23% (31 cases, and 1 with no value). Over amorphous materials of all sorts, they were 1% high and 2% for 50 bond lengths, and 1% high and 13% for 53 coordination numbers. No formation energy or thermal conductivity was compared.", "properties": {"density": {"bar": "met", "least_change_taken_as_resolved": "12%"}, "Young's modulus": {"bar": "missed, with an error in a change of 21% (23% among films), against a bar of 11% and 64% for predicting no change", "least_change_taken_as_resolved": "26%"}, "refractive index": {"bar": "missed, with an error in a change of 4.1% among films, against a bar of 3.5% and 19% for predicting no change", "least_change_taken_as_resolved": "7%"}, "dielectric constant κ": {"bar": "missed, with an error in a change of 37% (45% among films), against a bar of 15% and 90% for predicting no change", "least_change_taken_as_resolved": "57%"}, "Tauc gap": {"bar": "missed, with an error in a change of 23%, against a bar of 9% and 39% for predicting no change", "least_change_taken_as_resolved": "26%"}, "mean bond length": {"bar": "missed, with an error in a change of 2.7% among films, against a bar of 2% and 22% for predicting no change", "least_change_taken_as_resolved": "4%"}, "mean coordination number": {"bar": "missed, with an error in a change of 13% (15% among films), against a bar of 10% and 69% for predicting no change", "least_change_taken_as_resolved": "17%"}}}, "atoms_in_the_cell": {"Hf": 19, "O": 65, "Sc": 18}, "density_g_per_cm3": 6.739, "youngs_modulus_gpa": 127.832, "mean_coordination": 6.027, "mean_bond_length_angstrom": 2.102, "formation_energy_ev_per_atom": -3.754, "bulk_modulus_gpa": 126.022, "shear_modulus_gpa": 48.023, "failures": [], "structure_from_the_learned_potential": {"cubic_cell_side_angstrom": 10.884, "positions_angstrom": {"Hf": [[9.103, 9.048, 3.397], [6.713, 6.026, 5.28], [0.172, 0.372, 2.661], [3.629, 10.426, 1.569], [8.647, 2.612, 2.385], [3.582, 8.042, 6.548], [10.569, 6.336, 8.631], [3.15, 4.876, 8.683], [9.877, 8.207, 0.338], [6.824, 9.311, 5.716], [9.761, 10.372, 8.451], [1.14, 10.191, 5.699], [3.707, 7.27, 3.285], [5.43, 2.542, 10.715], [2.144, 9.234, 9.312], [4.823, 7.508, 10.606], [1.73, 4.673, 2.908], [6.51, 0.353, 3.057], [4.207, 0.396, 5.522]], "O": [[4.982, 9.612, 6.674], [2.257, 2.701, 2.886], [8.225, 4.376, 1.301], [1.598, 4.426, 4.965], [1.425, 2.291, 9.499], [5.087, 1.332, 7.326], [8.837, 6.825, 9.78], [7.425, 1.244, 1.335], [10.448, 2.045, 1.653], [9.214, 1.407, 8.896], [3.857, 6.073, 7.286], [3.887, 1.631, 0.903], [10.851, 6.152, 6.7], [4.447, 0.558, 3.346], [5.368, 3.721, 1.401], [9.63, 4.511, 8.967], [9.168, 3.103, 4.243], [8.708, 9.519, 10.108], [6.277, 0.384, 5.159], [1.755, 8.838, 7.265], [10.161, 9.72, 1.659], [7.072, 9.363, 3.643], [9.71, 8.295, 7.915], [8.542, 5.501, 5.816], [10.789, 2.913, 6.48], [4.095, 3.253, 9.466], [10.535, 6.414, 0.985], [3.313, 8.939, 0.153], [6.079, 0.747, 9.831], [5.358, 7.623, 5.009], [4.027, 2.465, 5.009], [7.865, 2.183, 6.501], [3.97, 8.319, 8.633], [1.277, 5.232, 9.15], [2.4, 0.873, 6.534], [3.484, 6.083, 10.294], [7.262, 7.524, 6.801], [7.454, 10.2, 7.764], [1.621, 4.232, 0.894], [0.751, 7.699, 9.945], [1.72, 0.296, 1.443], [8.465, 7.841, 1.727], [6.177, 8.881, 9.868], [0.489, 10.318, 9.512], [3.03, 9.67, 5.205], [9.608, 7.244, 4.051], [8.914, 0.556, 3.48], [6.979, 3.242, 9.542], [6.348, 6.032, 10.578], [6.54, 2.427, 3.506], [5.691, 10.169, 1.447], [10.655, 4.876, 3.265], [3.321, 0.011, 9.133], [3.194, 9.053, 2.84], [2.199, 6.528, 2.175], [3.888, 4.909, 3.484], [7.186, 5.789, 3.385], [0.2, 9.591, 4.05], [5.643, 4.507, 5.829], [8.805, 9.284, 5.465], [0.659, 1.116, 4.528], [5.019, 7.118, 1.707], [2.767, 3.564, 7.147], [10.476, 0.126, 6.725], [2.84, 6.848, 5.074]], "Sc": [[7.277, 1.597, 8.274], [3.54, 4.903, 5.571], [1.756, 2.262, 0.676], [9.498, 1.527, 5.434], [1.813, 2.522, 5.429], [6.203, 2.598, 5.508], [6.178, 5.476, 1.706], [5.139, 10.216, 8.581], [9.375, 7.399, 6.056], [4.267, 2.741, 2.914], [10.644, 2.841, 8.529], [10.317, 4.597, 5.295], [1.574, 6.138, 0.284], [3.099, 1.809, 8.276], [8.018, 4.871, 10.172], [7.125, 10.44, 0.127], [7.731, 8.19, 8.712], [9.206, 6.002, 2.489]]}}, "structure_relaxed_by_dft": {"cubic_cell_side_angstrom": 10.889, "positions_angstrom": {"Hf": [[9.102, 9.055, 3.382], [6.73, 6.05, 5.27], [0.136, 0.396, 2.649], [3.623, 10.438, 1.591], [8.614, 2.625, 2.398], [3.582, 8.038, 6.554], [10.594, 6.33, 8.646], [3.153, 4.852, 8.712], [9.914, 8.228, 0.317], [6.847, 9.345, 5.73], [9.747, 10.371, 8.459], [1.137, 10.196, 5.687], [3.733, 7.262, 3.309], [5.44, 2.518, 10.751], [2.141, 9.242, 9.309], [4.815, 7.534, 10.613], [1.73, 4.685, 2.942], [6.512, 0.352, 3.056], [4.213, 0.381, 5.512]], "O": [[4.986, 9.608, 6.662], [2.241, 2.693, 3.006], [8.235, 4.399, 1.297], [1.592, 4.435, 4.994], [1.429, 2.273, 9.496], [5.07, 1.3, 7.336], [8.876, 6.836, 9.796], [7.386, 1.272, 1.318], [10.418, 2.066, 1.656], [9.224, 1.416, 8.898], [3.841, 6.072, 7.316], [3.872, 1.655, 0.933], [10.864, 6.151, 6.712], [4.44, 0.564, 3.354], [5.377, 3.745, 1.404], [9.621, 4.513, 8.942], [9.173, 3.083, 4.252], [8.693, 9.508, 10.101], [6.281, 0.391, 5.153], [1.758, 8.859, 7.269], [10.148, 9.75, 1.641], [7.066, 9.362, 3.642], [9.708, 8.293, 7.924], [8.557, 5.504, 5.812], [10.796, 2.888, 6.465], [4.109, 3.223, 9.476], [10.563, 6.423, 0.979], [3.308, 8.967, 0.153], [6.094, 0.746, 9.829], [5.336, 7.607, 4.998], [4.064, 2.472, 5.024], [7.858, 2.157, 6.499], [3.974, 8.324, 8.637], [1.271, 5.189, 9.179], [2.396, 0.877, 6.49], [3.49, 6.091, 10.291], [7.283, 7.541, 6.779], [7.466, 10.192, 7.753], [1.671, 4.211, 0.932], [0.788, 7.682, 9.949], [1.721, 0.319, 1.478], [8.495, 7.847, 1.704], [6.172, 8.91, 9.869], [0.448, 10.269, 9.569], [3.028, 9.666, 5.195], [9.59, 7.252, 4.05], [8.873, 0.562, 3.461], [6.972, 3.253, 9.579], [6.375, 6.093, 10.54], [6.554, 2.433, 3.503], [5.683, 10.188, 1.444], [10.657, 4.884, 3.28], [3.312, 0.014, 9.123], [3.226, 9.043, 2.841], [2.199, 6.532, 2.204], [3.878, 4.902, 3.505], [7.193, 5.791, 3.374], [0.184, 9.601, 4.031], [5.66, 4.528, 5.822], [8.826, 9.308, 5.456], [0.624, 1.097, 4.524], [5.014, 7.099, 1.7], [2.769, 3.565, 7.146], [10.496, 0.115, 6.745], [2.832, 6.84, 5.092]], "Sc": [[7.295, 1.633, 8.301], [3.538, 4.896, 5.611], [1.758, 2.254, 0.65], [9.495, 1.504, 5.441], [1.826, 2.507, 5.344], [6.206, 2.611, 5.5], [6.213, 5.494, 1.677], [5.142, 10.236, 8.569], [9.398, 7.406, 6.058], [4.266, 2.775, 2.926], [10.662, 2.851, 8.507], [10.328, 4.584, 5.311], [1.597, 6.127, 0.309], [3.104, 1.807, 8.246], [8.031, 4.881, 10.165], [7.13, 10.441, 0.132], [7.722, 8.164, 8.732], [9.232, 6.013, 2.477]]}}, "run_times": ["melt and quench on the learned potential PET-MAD-S 1.6 (with VASP's single points, to correct its pressure), 6 runs (97 to 102 atoms): 6,045 to 9,091 s each on 4 vCPUs (AMD EPYC, Intel Xeon).", "r²SCAN+rVV10 relaxation in VASP, 6 runs (97 to 102 atoms): 336 to 1,032 s each on 16 vCPUs (AMD EPYC, Intel Xeon).", "r²SCAN response to a field in VASP, 4 runs (97 to 102 atoms): 1,731 to 1,944 s each on 16 vCPUs (AMD EPYC).", "r²SCAN+rVV10 force constants in VASP, 4 runs (97 to 102 atoms): 698 to 945 s each on 16 vCPUs (AMD EPYC, Intel Xeon).", "r²SCAN+rVV10 elastic constants in VASP, 6 runs (97 to 102 atoms): 1,049 to 1,805 s each on 16 vCPUs (AMD EPYC, Intel Xeon).", "HSE06 levels in VASP, 4 runs (97 to 102 atoms): 169 to 380 s each on 16 vCPUs (AMD EPYC, Intel Xeon).", "r²SCAN optical spectrum in VASP, 4 runs (97 to 102 atoms): 543 to 1,012 s each on 16 vCPUs (AMD EPYC, Intel Xeon)."]}